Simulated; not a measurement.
{"formula": "Zr3PdZn2", "space_group": "P4mm", "property": "optical response and colour of a metal", "method": {"name": "r²SCAN", "program": "dft", "known_error": "In our tests on 21 metals, its reflectance near 633 nm missed the measured one by 4 percentage points in the median, but by 19 to 28 in copper, TiN and AuAl₂, and in an earlier test by 38 in VN."}, "notes": ["The spectrum is that of independent particles, without local fields or spin–orbit coupling. The free electrons' damping isn't calculated, but taken as 0.1 eV. The transitions between bands are smeared by 0.1 eV, and their lifetimes, which would smooth peaks and dips, are left out.", "A reflectance is a flat surface's at normal incidence, and the colour is that of its mirror reflection in daylight. They and ε are means over polarisations. The film is free-standing and has that mean ε, and the sunlight is AM1.5G. The sphere is far smaller than the wavelength, and a value for a range is a mean over photon energy. The dip is the lowest clear local minimum from 390 to 750 nm, and its place is only rough.", "The lowest plasmon is taken as the first energy at which ε₁ rises through zero with an ε₂ under 2, or under 5 if that zero is sharp. The strongest peak of energy loss can lie far higher. Over 8 eV ε₁ often grazes zero, so the plasmon can be many eV wide, and another zero could have counted. Its energy hasn't been tested against measurement."], "structure": {"cell": {"a": 3.365, "c": 9.876}, "sites": [["Zr", "1a", 0, 0, 0], ["Zr", "1a", 0, 0, 0.3354], ["Zr", "1b", 0.5, 0.5, 0.5411], ["Pd", "1b", 0.5, 0.5, 0.8425], ["Zn", "1a", 0, 0, 0.7085], ["Zn", "1b", 0.5, 0.5, 0.1655]], "relaxed_in": "r²SCAN", "starting_structure": "a calculated one from the Open Quantum Materials Database"}, "values": {"unscreened_plasma_energy_of_free_electrons_eV": 3.02, "least_unscreened_plasma_energy_over_polarisations_eV": 2.14, "polarisation_of_plasmon_and_onset": "across c", "lowest_plasmon_eV": 14.43, "interband_onset_eV": null, "reflectance_percent": {"450 nm": 56, "550 nm": 56, "633 nm": 53, "650 nm": 52}, "permittivity_at_633_nm": {"ε1": 5.2, "ε2": 23}, "dip_in_reflectance": {"wavelength_nm": 660, "reflectance_percent": 52}, "interband_ε2": {"0.5 eV": 49, "0.75 eV": 31, "1 eV": 38, "1.25 eV": 32, "1.5 eV": 32, "2 eV": 23, "3 eV": 14, "5 eV": 9.2}, "colour_CIELAB": {"L*": 79, "a*": -2, "b*": 0, "C*": 2}, "sunlight_absorbed_by_an_opaque_piece_percent": 43, "daylight_through_a_10_nm_film_percent": 19, "width_of_hyperbolic_range_eV": 0.0, "absorption_of_a_small_sphere_in_water_um2_per_um3": {"400 to 700 nm": 14, "700 to 1350 nm": 4.4}, "mean_interband_ε2_from_800_to_2500_nm": 35}, "ground_state": {"method": "r²SCAN", "program": "dft", "energy_above_hull_meV_per_atom": 54, "magnetic_order": "none"}, "notes_on_the_results": {"notes": ["The free electrons' plasma energy is 3.02 eV (3.4 across c and 2.1 along c). The plasmon is given for light polarised across c, where the crystal conducts best. That polarisation's ε₁ first rises through zero at 0.73 eV, but with an ε₂ of 37 that is too damped to count as a plasmon. The lowest zero that is sharp, or has little loss, is the plasmon at 14.43 eV.", "Up to 8 eV, the mean ε₂ of the transitions between bands has a local peak of 13 at 3.9 eV. For light polarised across c, the ε₂ of the transitions between bands is already over 1 at 0.3 eV, the lowest energy that is looked at, so no onset is given. A clear window, in which it stays under 1 just above the plasmon, is looked for only where the plasmon lies under 5 eV.", "Between 0.5 and 5 eV, a small sphere of it in water absorbs with its most prominent peak at 3.48 eV, where its cross-section for each volume is 34 μm² per μm³ and ε is −2.0 + 9.6i for the polarisation that absorbs most. By 5 eV that cross-section has risen further, to 57. The sphere's plasmon needs ε₁ near −3.5 and a small ε₂.", "From 0.3 eV, the lowest energy that is looked at, to 0.72 eV, ε₁ is negative for one polarisation and positive for another, and that is the widest of several such stretches. But to count as hyperbolic it has to be larger in size than ε₂ in both, and no such range is 0.05 eV wide. Within that stretch it comes nearest at 0.37 eV, where ε is −26 + 83i across c and 18 + 60i along c."]}, "run_times": {"this_property": ["r²SCAN single point with independent-particle optics (6 atoms, 486 k-points, 94 bands, k·p interpolation between the k-points): 78 s on 4 vCPUs (Intel Xeon)."]}}